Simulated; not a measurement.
{"formula": "Sc6Mg2ON", "space_group": "Fm-3m", "property": "orbital make-up of the electronic states", "method": {"name": "r²SCAN, with Löwdin's projections of the states", "program": "our DFT code", "known_error": "In our tests on 61 crystals, our DFT code and VASP agreed within 0.05 eV on a centre and 1 point on a share nine times in ten, but another choice of orbitals often changes a share by 10 to 60% of itself, and typically moves a centre by 0.1 eV, or by 0.3 for an early metal's d and 0.7 for a metal's p."}, "notes": ["Our DFT code projects the states on free atoms' orbitals, made orthogonal by Löwdin's method, and our own script averages over energy, so counts and shares are approximate.", "A shell's centre is the mean energy of the middle 80% of its filled states, over all its element's atoms, and its marks are the means around their 10% and 90% points. Its count includes its share of the bonds, so a formally empty shell has one too.", "What a shell has below the lowest energy that is counted, as in the 2s bands of N, O and F, is left out, so its count can be short.", "Energies are from the Fermi level, and states are counted down to −12 eV. A shell may have gaps between its marks, so its centre is a mean and needn't be a level. Weight in a distant band can pull a mark far out, and the centre too.", "Densities of states are of both spins, and are converged to about 5%, except beside narrow peaks and in dips. Those at the Fermi level are averaged over about 0.1 eV, so beside a steep edge they take in its tail.", "The rest of the states lies in shells that aren't named, such as most elements' outer s, or in no orbital, as between the atoms. Most metals' empty p shells aren't projected on, so their neighbours' counts and shares take in part of that weight.", "The d shell of Sc is wide enough to take in part of the neighbours' states, so its weight in the filled states and at the Fermi level can be too high."], "structure": {"cell": {"a": 8.994}, "sites": [["Sc", "24e", 0.2523, 0, 0], ["Mg", "8c", 0.25, 0.25, 0.25], ["O", "4a", 0, 0, 0], ["N", "4b", 0.5, 0.5, 0.5]], "relaxed_in": "r²SCAN", "starting_structure": "a calculated one from the Alexandria database"}, "values": {"filled_shells": {"Sc 3d": {"electrons_per_atom": 1.9, "centre_eV": -1.41, "lower_mark_eV": -5.0, "upper_mark_eV": -0.3}, "O 2p": {"electrons_per_atom": 5.0, "centre_eV": -6.55, "lower_mark_eV": -6.7, "upper_mark_eV": -5.3}, "N 2p": {"electrons_per_atom": 4.3, "centre_eV": -4.42, "lower_mark_eV": -5.0, "upper_mark_eV": -3.6}}, "states_at_the_fermi_level_per_eV_per_atom": 0.39, "mean_states_per_eV_per_atom_in_ranges_from_the_fermi_level": {"−1.5 to 0 eV": 0.71, "−0.3 to 0 eV": 0.49, "0 to 0.3 eV": 0.5, "0 to 1.5 eV": 0.83}, "shares_at_the_fermi_level_percent": {"Sc 3d": 96, "the rest": 4}, "states_at_the_fermi_level_per_eV_per_atom_of_its_element": {"Sc 3d": 0.62, "O 2p": 0.01, "N 2p": 0.012}}, "ground_state": {"method": "r²SCAN", "program": "our DFT code", "energy_above_hull_meV_per_atom": 0, "magnetic_order": "none"}, "notes_on_the_results": {"notes": ["Within 1.5 eV of the Fermi level the density of states, per eV and atom and averaged over about 0.1 eV, is highest (1.80) at +1.45 eV. Within 1.5 eV of the Fermi level it is lowest (0.34) at −0.10 eV."]}, "run_times": {"this_property": ["Our DFT code, r²SCAN single point with density of states (10 atoms, 7×7×7 k-mesh, 13×13×13 k-mesh for the density of states): 22 s on 4 vCPUs (AMD EPYC)."]}}